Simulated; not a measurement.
{"formula": "Zr2NiOsBi2", "space_group": "I-42d", "property": "Mössbauer parameters", "of": {"nucleus": "189Os"}, "method": {"name": "r²SCAN", "program": "dft", "known_error": "These runs use's own PAW data, which differ from the ground state's."}, "notes": ["The parameters are for atoms at rest. Velocities are for the γ ray of 36.2 keV. The coupling is eQVzz, for the ground level's tabulated quadrupole moment Q of +860 mb (Stone, IAEA, INDC(NDS)-0833, 2021).", "The isomer shift is against a source of ¹⁸⁹Ir, from the density at the nucleus by a straight line that is fitted to the measured shifts of 5 sites. So few sites, none of them in an alloy, make the known error itself unsure, and three of them are complex ions, which we calculated in salts of our own choice. We haven't compared this nucleus's calculated couplings with measured ones.", "Spin–orbit coupling is left out, which can move the gradients at and beside Os and Bi. In our tests it moved some heavy elements' by next to nothing, and Bi's in Bi₂Se₃ by over half.", "The remaining notes are on the crystal's structure and ground state.", "Without spin–orbit coupling, the gap in r²SCAN of a compound of Pb, Bi or Po can be far wider than the real one, as it is in PbTe and Bi₂Te₃."], "structure": {"cell": {"a": 6.358, "c": 12.689}, "sites": [["Zr", "8d", 0.2533, 0.25, 0.125], ["Ni", "4a", 0, 0, 0], ["Os", "4b", 0, 0, 0.5], ["Bi", "8d", 0.7608, 0.25, 0.125]], "relaxed_in": "r²SCAN", "starting_structure": "a calculated one from the Open Quantum Materials Database"}, "values": {"sites": {"Os": {"isomer_shift_mm_per_s": 0.01, "quadrupole_coupling_mm_per_s": 0.68, "Vzz_1e21_V_per_m2": 0.95, "asymmetry": 0, "Vzz_axis": "along c"}}}, "ground_state": {"method": "r²SCAN", "program": "dft", "energy_above_hull_meV_per_atom": 31, "magnetic_order": "none"}, "notes_on_the_results": {"notes": ["By Löwdin's projections in the DFT code, Os's d orbitals hold 7.31 electrons, and dxy + dx²−y² − (dxz + dyz)/2 − dz² is +0.02, with z along the axis of Vzz. These counts move charge from anions to cations, so they compare only between sites with like neighbours, and to about 0.03 electron. A positive imbalance makes Vzz more positive, but uneven p orbitals, which aren't counted, often outweigh it."]}, "run_times": {"this_property": ["r²SCAN single point with electric field gradients (12 atoms, 147 k-points): 40 s on 4 vCPUs (Intel Xeon).", "r²SCAN single point (12 atoms, 147 k-points): 54 s on 4 vCPUs (Intel Xeon).", "Together these used 6.3 vCPU-minutes."]}}